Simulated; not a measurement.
{"formula": "TaO2", "space_group": "I4_1/a", "property": "relaxed structure and formation energy", "method": {"name": "r²SCAN", "program": "dft", "known_error": "On oxides and halides in our tests, it missed measured formation enthalpies by 0.07 eV per atom and volumes by 1% on average. Its competing phases and elements may have used any of our builds. Put on one zero, their energies agreed within 0.13 meV per atom in nine of ten, but about one magnetic run in fifty ended in another state."}, "notes": ["A learned potential took the relaxation's first steps, and DFT finished it. No distortion of lower symmetry was looked for, except any that an order of spins or orbitals brings, so the crystal may be unstable against one.", "The values with spin–orbit coupling rest on a further run, with no atom moved. All the others leave it out.", "The hull is built from a list of measured and predicted phases of these elements, in the same method. Most of those were relaxed by a learned potential and then loosely by DFT, which in a few left the potential's cell as it was.", "In our tests the cohesive energies of 22 transition metals missed by 0.4 eV per atom on average, and a compound carries its elements' errors in proportion.", "A label such as O1 counts that element's sites, in the structure's order.", "The formation energy is relative to bcc Ta and O₂ molecules."], "caution": "Some of these results are doubtful; see the notes after them.", "values": {"formation_energy_eV_per_atom": -2.852, "energy_above_hull_meV_per_atom": 40, "cohesive_energy_eV_per_atom": 7.4, "band_gap_eV": 0.43, "gap_is_direct": false, "least_direct_gap_eV": 0.73, "density_g_per_cm3": 10.11, "volume_Å3_per_atom": 11.66, "magnetic_order": "none", "formation_energy_with_spin_orbit_eV_per_atom": -2.846, "band_gap_with_spin_orbit_eV": 0.39, "least_direct_gap_with_spin_orbit_eV": 0.68, "dimensions_of_bonding": 3, "is_polar": false, "nearest_neighbours_Å": {"Ta–O": 1.95}, "neighbours": {"Ta": "6 O at 1.95 to 2.15 Å and 1 Ta at 2.69 Å [TaO₆ octahedron, uneven bonds, angles 80 to 98°]", "O1": "3 Ta (1 at 1.95, 1 at 2.12 and 1 at 2.15 Å)", "O2": "3 Ta (2 at 2.01 and 1 at 2.09 Å)"}, "lowest_mixture_of_other_formulas": [{"formula": "Ta2O5", "space_group": "C2/c", "share_of_atoms": 0.7, "formation_energy_eV_per_atom": -3.09, "structure_is_by_analogy": true}, {"formula": "Ta4O5", "space_group": "P4_2/nmc", "share_of_atoms": 0.3, "formation_energy_eV_per_atom": -2.428, "structure_is_by_analogy": true}], "energy_above_that_mixture_meV_per_atom": 40}, "measured": ["Measured on TaO2 (P42/mnm): band gap 0.3 eV (film, spectroscopic ellipsometry).", "Measured on TaO2 (phase not stated): density 10 g/cm³ (tetragonal)."], "structure": {"origin_choice": 2, "cell": {"a": 9.696, "c": 5.95}, "sites": [["Ta", "16f", 0.0107, 0.0064, 0.2749], ["O", "16f", 0.102, 0.4019, 0.0077], ["O", "16f", 0.1099, 0.3844, 0.4852]], "relaxed_in": "r²SCAN", "before_relaxation": {"source": "a guess, made by putting other elements into another crystal's structure, and relaxing or resizing it with learned potentials", "space_group": "I4_1/a", "origin_choice": 2, "cell": {"a": 9.755, "c": 5.868}, "sites": [["Ta", "16f", 0.0075, 0.0071, 0.2726], ["O", "16f", 0.0997, 0.4, 0.0012], ["O", "16f", 0.112, 0.3872, 0.4945]]}}, "notes_on_the_results": {"notes": ["With a gap as narrow as this crystal's, r²SCAN can put the wrong valley lowest, as it does in Ge.", "Through its 6 O, Ta shares edges with 2 Ta, and corners with 8 Ta (Ta–O–Ta 123 to 148°).", "Another structure of this formula, one built by analogy with a form of VO₂, in space group P2_1/c, lies 1 meV per atom above the crystal, which counts as a tie, and has nearly the same volume.", "The relaxed crystal is itself among the listed phases.", "No lower state came from starting with parallel or opposed spins.", "The band gap is indirect, from the zone-boundary point k = (0.5, 0, 0.5) to Γ. The least direct gap lies at Γ. Here k is in the reciprocal axes of the conventional cell.", "In r²SCAN, a gap as narrow as this crystal's is often half the real one, or less."]}, "run_times": {"relaxation_and_ground_state": ["The learned potential PET-MAD, first guess at the structure, which DFT may not use (24 atoms): 14 s on 4 vCPUs (AMD EPYC).", "r²SCAN single point, 4 runs (24 atoms): from 7 s (45 k-points, light settings) to 22 s (45 k-points, spin-polarised, light settings) on 4 vCPUs (AMD EPYC), summing to 52 s.", "r²SCAN single point, 2 runs (24 atoms): 7 s (160 k-points) and 9 s (192 k-points) on 16 vCPUs (AMD EPYC).", "r²SCAN relaxation (24 atoms, 81 k-points, 10 steps): 12 s on 16 vCPUs (AMD EPYC).", "r²SCAN single point with band energies, 2 runs (24 atoms, 96 k-points): 9 s (bands at 25 k-points) and 10 s (bands at 60 k-points) on 16 vCPUs (AMD EPYC).", "r²SCAN+SOC single point with band energies (24 atoms, 45 k-points, bands at 10 k-points): 14 s on 16 vCPUs (AMD EPYC).", "Together these used 21 vCPU-minutes."]}}